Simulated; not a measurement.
{"formula": "BiScGeO5", "space_group": "C2/c", "property": "dielectric response", "method": {"name": "r²SCAN perturbation theory, at 0 K", "program": "dft", "known_error": "In our tests of r²SCAN on salts of Pb or Bi, without spin–orbit coupling, no electronic permittivity under 10 was compared with a measurement."}, "notes": ["The indices and the reflectance, at normal incidence, hold well below the gap and above the vibrations, and the polarisability is by Clausius and Mossotti's relation. A single permittivity is a mean over directions, and the single index and the reflectance follow from the mean electronic permittivity. The principal indices are listed lowest first, and the birefringence is their spread.", "Tensors have x along a and y in the plane of a and b, and a Born tensor is that of the atom at its site's listed position, with a row for each direction of the field. An element's sites are numbered in the structure's order.", "The listed frequencies are harmonic, at Γ and transverse, with each degenerate set given once, and a negative one is imaginary. Stability away from Γ wasn't calculated.", "The remaining notes are on the crystal's structure and ground state.", "With spin–orbit coupling a gap in r²SCAN is usually too narrow, so it needn't be nearer the real one than the gap without."], "caution": "Some of these results are doubtful; see the notes after them.", "structure": {"cell": {"a": 6.782, "b": 9.341, "c": 7.259, "beta": 112.68}, "sites": [["Bi", "4e", 0, 0.3145, 0.25], ["Sc", "4a", 0, 0, 0], ["Ge", "4e", 0, 0.6749, 0.25], ["O", "4e", 0, 0.0904, 0.25], ["O", "8f", 0.1152, 0.2146, 0.6173], ["O", "8f", 0.1839, 0.4321, 0.9323]], "relaxed_in": "r²SCAN", "starting_structure": "a calculated one from the Alexandria database"}, "values": {"static_permittivity": null, "electronic_permittivity": 4.67, "ionic_permittivity": null, "refractive_index": 2.16, "principal_refractive_indices": [2.129, 2.174, 2.177], "birefringence": 0.048, "reflectance_below_the_gap": 0.135, "electronic_polarisability_Å3_per_formula_unit": 13.9, "static_permittivity_tensor": null, "electronic_permittivity_tensor": [[4.56, 0, 0.07], [0, 4.72, 0], [0.07, 0, 4.72]], "born_charges_e": [{"site": "Bi", "mean": 4.65, "tensor": [[4.39, 0, 0.83], [0, 5.12, 0], [0.82, 0, 4.44]]}, {"site": "Sc", "mean": 4.2, "tensor": [[4.3, -0.22, -0.12], [-0.4, 4.22, 1.14], [0.1, 0.8, 4.07]]}, {"site": "Ge", "mean": 3.48, "tensor": [[3.53, 0, -0.47], [0, 3.57, 0], [-0.45, 0, 3.34]]}, {"site": "O1", "mean": -2.74, "tensor": [[-1.52, 0, 0.68], [0, -3.64, 0], [0.73, 0, -3.08]]}, {"site": "O2", "mean": -2.48, "tensor": [[-2.77, 0.48, -0.05], [0.3, -2.24, -0.34], [-0.09, -0.08, -2.44]]}, {"site": "O3", "mean": -2.31, "tensor": [[-2.59, -0.43, -0.41], [-0.41, -2.39, 0.01], [-0.51, -0.05, -1.95]]}], "infrared_active_frequencies_cm-1": [-78, 64, 78, 157, 184, 190, 204, 231, 236, 246, 265, 291, 331, 358, 364, 381, 388, 434, 549, 559, 659, 682, 747, 788], "permittivity_that_each_adds": null, "other_optical_frequencies_cm-1": [-64, 21, 87, 106, 121, 153, 204, 246, 270, 273, 303, 356, 397, 407, 413, 573, 622, 696, 704, 799, 800], "highest_polar_longitudinal_frequency_cm-1": 809}, "ground_state": {"method": "r²SCAN", "program": "dft", "energy_above_hull_meV_per_atom": 45, "magnetic_order": "none"}, "notes_on_the_results": {"notes": ["The static permittivity is too unsure to count as a result. A vibration at Γ is imaginary, at 78i cm⁻¹, so in r²SCAN the crystal would distort, unless zero-point motion or heat holds it. The ions' response holds only at a minimum. Moving the atoms along the vibration at 78i cm⁻¹ would lower the space group to Cc. From the electrons and the real vibrations alone, the static permittivity would be 34.4 along b, and from 11.6 to 40.5 in the plane of a and c, with a mean of 28.8. That leaves out a polar vibration that came out imaginary or at zero, so a real crystal's value may be far higher for a field along that vibration's dipole.", "The lowest optical vibration's kinetic energy is 45% Bi, 33% O and 16% Ge, and the highest one's 98% O.", "By site, the lowest vibration's kinetic energy is 45% Bi, 23% O2 and 16% Ge.", "The structure's symmetry forbids piezoelectricity.", "The remaining notes are on the crystal's structure and ground state.", "Without spin–orbit coupling, a wide gap in r²SCAN of an oxide of Bi is typically within about 10% of the measured edge of absorption."]}, "run_times": {"this_property": ["r²SCAN DFPT Γ-point phonons, permittivity and Born charges with their ground state (16 atoms, 48 k-points, further k-points of its own for the field's response): 57 s on 16 vCPUs (Intel Xeon)."]}}